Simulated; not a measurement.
{"material": "amorphous SiO₂/largely crystalline HfO₂ with an oxide layer of 50% Nb and 50% Zr, at 10.9×10¹⁴ cations/cm²", "family": "thinner and thicker dipole layers between amorphous silica and largely crystalline hafnia", "design": {"dopant": "Zr", "codopant": "Nb", "share": 50, "cations": 12}, "added_cations_1e14_per_cm2": {"Nb": 5.44, "Zr": 5.44}, "method": "Learned potentials made this structure. NEP89 quenched the two films, and PET-MAD relaxed them, and then, with every mass set to 25 u, melted the middle of the stack at 5000 K, held it at 3200 K for 4.5 ps, cooled it to 1400 K in 9 ps and then to 100 K, and relaxed it. r²SCAN at 500 eV (PAW, Γ point, dipole correction) then relaxed it for up to 12 steps, towards 0.12 eV/Å. Atoms tagged 0 stayed where the potentials put them, and those tagged 2 moved as one body. The undoped stacks' and crystalline oxides' values were calculated beforehand in the DFT code, with the same PAW files. A threshold shift is the vacuum step of a blank, which is the same stack with a layer of HfO₂, less this stack's. The blank's layer has as many cations as this one. What HSE06 adds to the blank is taken from a blank with eight. No cell was tested for whether bonds still join the silica to the hafnia.", "check_against_measurements": "At this dose the method failed its check. With La, Al and Y, mean shifts from the blank were 0.37 V off, where predicting no shift gives 0.29, though the three came out in the measured order. From the stack with no layer, which wasn't the check's zero, they were 0.20 V off. The measured values were interpolated or scaled from other doses, and the other elements and quantities are unchecked at this one. No measured shift was compared for Nb. No measured shift was compared for Zr.", "limits": "There is no silicon channel, gate metal or fixed charge, and the layer was put at the interface by hand. The potentials have no explicit long-range electrostatics. PET-MAD's energies favour large dipoles more than r²SCAN's do, so it probably exaggerates differences between layers. The slab's free faces can set its gap. The melt's height is fixed by an assumed volume for each oxide, which the added thickness mostly repeats.", "note": "This is one small glass. Its step scatters from glass to glass by 0.6 to 1.2 V, depending on the layer, so only the mean of many is a prediction. A state's shares are as the DFT code divides it among the atoms, and another division would give other shares.", "zero_of_the_shifts": "The blank only adds HfO₂ to HfO₂, which should shift nothing, yet its vacuum step lies 0.41 ± 0.05 V from that of the stack with no layer, for an unknown cause. So the zero of these shifts is unsure by about that much, and those from the blank were mostly more negative than the measured ones. This layer's mean shift is negative from the blank and positive from the stack with no layer, so the calculation doesn't show which way it moves a threshold.", "threshold_shift_of_all_cells_V": {"mean": -0.252, "standard_error": 0.07, "cells": 127, "mean_from_the_stack_with_no_layer": 0.148}, "r2SCAN": {"vacuum_step_hafnia_less_silica_eV": -1.565, "slab_gap_eV": 3.128, "highest_filled_state_shares": {"O": 0.95, "Si": 0.0, "Hf": 0.05, "Zr": 0.0, "Nb": 0.0}, "lowest_empty_state_shares": {"O": 0.3, "Si": 0.0, "Hf": 0.01, "Zr": 0.03, "Nb": 0.66}, "threshold_shift_V": -0.092, "largest_force_left_eV_per_angstrom": 0.076, "dopants": {"Nb": {"effective_coordination_number": 5.15, "oxygen_bond_angstrom": 1.958, "share_of_its_oxygens_on_Si": 0.0, "share_of_its_oxygens_on_Hf": 0.56}, "Zr": {"effective_coordination_number": 5.34, "oxygen_bond_angstrom": 2.087, "share_of_its_oxygens_on_Si": 0.03, "share_of_its_oxygens_on_Hf": 0.6}}, "Si_O_Si_bridges": 47, "oxygens_on_one_Si": 2, "O_O_bonds": 0}, "structure_from_the_learned_potentials": {"cell_angstrom": [10.5, 10.5, 31.0], "elements": "O O O O O O O O Si O Si O O O Si O Si O O Si O Si O O Si Si Si O O O Si O O O Si O Si O O O Si O O O O O O O O Si Si Si Si O Si O O O O Si O O Si O Si O Si O O O Si Si Hf O O Hf Hf O O O O Hf O O O O O Hf O Hf O O O O Hf O O Hf O Hf O Hf O O O O O O Hf O O O O Hf Hf Hf O Hf O O Hf O O O Hf O Hf O O O Hf Hf O O Hf O Hf O O O Hf O Hf O O O O O Zr Nb O O O Nb O O O Nb O Zr O Zr O O O O O O O O Zr Zr O Nb Zr Nb O O O O O O Nb", "tags": "001010101101101100101000000111100101010101101000101000101111001110101011212122221212212111121121211212122211222212112122112122122122112111121211111111111111111111111111111111111111111", "positions_angstrom": [[5.346, 7.885, 5.484], [6.791, 5.822, 5.884], [6.438, 10.168, 10.19], [0.037, 2.566, 6.7], [5.942, 5.595, 12.247], [3.437, 4.273, 8.119], [6.301, 4.663, 15.439], [1.665, 0.792, 5.731], [3.764, 9.08, 11.23], [7.173, 2.017, 10.254], [1.586, 2.216, 6.494], [7.285, 4.841, 9.965], [0.675, 9.459, 10.572], [2.336, 8.826, 7.23], [7.571, 0.628, 9.527], [1.695, 3.434, 9.859], [7.77, 0.373, 6.332], [4.191, 5.452, 5.86], [7.33, 3.446, 12.327], [1.474, 7.513, 7.706], [5.204, 1.965, 12.159], [8.383, 5.905, 6.154], [7.542, 0.557, 7.928], [5.347, 9.317, 7.68], [9.937, 8.491, 5.944], [5.214, 8.133, 8.795], [2.143, 9.734, 5.869], [0.506, 4.291, 11.953], [5.163, 8.762, 11.993], [3.971, 8.628, 9.682], [10.234, 0.144, 11.132], [5.153, 6.782, 7.879], [8.458, 3.424, 8.019], [0.872, 5.463, 16.121], [2.932, 2.97, 8.934], [3.411, 0.15, 11.37], [5.375, 6.476, 6.282], [7.802, 8.719, 11.972], [8.534, 5.994, 7.779], [8.65, 0.187, 19.718], [9.028, 3.075, 6.521], [7.411, 0.782, 12.667], [9.863, 5.033, 9.762], [8.937, 9.77, 6.033], [0.272, 6.916, 11.474], [9.098, 7.178, 5.407], [3.725, 9.862, 5.428], [1.899, 6.135, 6.927], [9.031, 0.191, 10.052], [8.52, 4.809, 8.889], [6.502, 8.792, 11.058], [2.922, 4.879, 6.688], [5.168, 9.394, 6.051], [10.449, 7.977, 7.398], [8.214, 9.913, 13.027], [0.84, 8.941, 5.165], [6.41, 7.726, 9.841], [0.376, 1.623, 11.223], [9.761, 10.26, 12.652], [1.249, 2.979, 11.351], [6.382, 10.398, 5.618], [2.355, 1.893, 7.88], [1.253, 7.955, 10.75], [4.043, 2.252, 9.852], [6.79, 2.016, 11.847], [8.192, 1.866, 5.824], [3.837, 1.713, 11.379], [2.261, 3.598, 5.896], [1.612, 7.317, 9.299], [8.988, 4.465, 5.669], [10.087, 5.47, 11.313], [7.257, 4.911, 11.605], [3.97, 2.431, 25.41], [1.442, 7.584, 22.086], [2.681, 4.184, 25.78], [1.996, 1.956, 18.068], [1.304, 4.183, 24.31], [0.182, 9.433, 24.014], [7.962, 5.926, 23.82], [7.957, 9.428, 23.819], [4.222, 9.518, 20.009], [3.967, 9.431, 25.411], [6.966, 6.261, 19.998], [5.435, 5.932, 24.013], [5.121, 7.681, 25.831], [9.91, 8.617, 18.566], [2.708, 9.431, 23.828], [6.503, 8.666, 15.743], [8.883, 5.506, 15.026], [2.983, 2.329, 21.762], [2.194, 1.693, 20.039], [7.926, 7.68, 25.772], [2.596, 10.437, 17.502], [1.984, 6.278, 19.842], [1.304, 7.684, 24.312], [9.152, 7.914, 21.246], [2.676, 0.681, 25.782], [2.743, 9.442, 21.643], [10.122, 2.543, 20.235], [3.972, 5.931, 25.408], [7.728, 3.299, 19.428], [6.556, 4.183, 24.305], [6.78, 0.596, 22.165], [10.367, 7.684, 25.835], [5.123, 4.182, 25.833], [2.678, 7.684, 25.784], [9.72, 5.432, 20.718], [1.465, 2.715, 16.317], [9.215, 9.431, 25.403], [2.712, 5.935, 23.827], [0.185, 2.433, 24.014], [5.431, 9.433, 24.015], [3.987, 2.096, 17.485], [9.217, 2.432, 25.404], [5.444, 7.638, 20.536], [7.884, 8.963, 18.513], [5.118, 0.682, 25.835], [5.474, 0.608, 20.719], [7.925, 0.684, 25.768], [10.365, 0.682, 25.832], [2.824, 6.019, 21.681], [6.701, 7.646, 22.191], [7.928, 4.184, 25.781], [9.674, 0.329, 21.967], [6.548, 0.683, 24.303], [7.959, 2.44, 23.82], [8.162, 9.643, 21.758], [0.188, 5.934, 24.019], [10.37, 4.181, 25.834], [1.545, 0.765, 22.153], [1.302, 0.683, 24.31], [9.217, 5.93, 25.406], [1.208, 3.945, 18.578], [6.755, 9.236, 20.264], [6.551, 7.683, 24.302], [3.973, 7.802, 21.891], [6.019, 4.255, 20.163], [6.86, 4.469, 22.026], [10.392, 6.196, 18.342], [2.71, 2.429, 23.828], [8.077, 6.068, 21.711], [5.432, 2.433, 24.015], [9.72, 4.241, 19.091], [2.104, 4.154, 22.052], [0.367, 0.719, 18.392], [4.822, 2.651, 20.786], [6.704, 2.589, 16.761], [4.54, 5.68, 20.656], [4.987, 5.583, 14.002], [0.191, 0.831, 20.477], [4.012, 0.537, 22.072], [5.503, 7.27, 14.835], [2.027, 7.666, 17.574], [8.017, 3.924, 15.863], [8.652, 5.621, 12.038], [3.023, 5.682, 13.808], [2.664, 2.595, 12.086], [9.53, 6.552, 16.44], [9.355, 2.596, 17.09], [0.812, 9.418, 17.225], [0.296, 0.208, 15.62], [0.296, 7.505, 20.122], [3.257, 4.916, 16.877], [0.879, 2.894, 14.02], [2.547, 8.151, 11.721], [5.824, 8.582, 17.914], [5.965, 0.946, 18.788], [4.114, 3.631, 14.935], [5.381, 4.489, 18.241], [8.744, 2.647, 14.684], [7.956, 1.569, 18.246], [4.611, 10.272, 17.7], [8.556, 4.9, 17.442], [1.887, 5.808, 17.804], [2.158, 4.298, 14.894], [4.98, 3.534, 16.733], [10.465, 8.037, 15.921], [7.856, 10.322, 17.158], [7.95, 7.575, 16.899], [5.168, 10.128, 15.874], [1.224, 9.403, 20.263], [7.852, 9.392, 14.48], [10.46, 1.988, 15.358]]}, "structure_after_r2SCAN": {"cell_angstrom": [10.5, 10.5, 31.0], "elements": "O O O O O O O O Si O Si O O O Si O Si O O Si O Si O O Si Si Si O O O Si O O O Si O Si O O O Si O O O O O O O O Si Si Si Si O Si O O O O Si O O Si O Si O Si O O O Si Si Hf O O Hf Hf O O O O Hf O O O O O Hf O Hf O O O O Hf O O Hf O Hf O Hf O O O O O O Hf O O O O Hf Hf Hf O Hf O O Hf O O O Hf O Hf O O O Hf Hf O O Hf O Hf O O O Hf O Hf O O O O O Zr Nb O O O Nb O O O Nb O Zr O Zr O O O O O O O O Zr Zr O Nb Zr Nb O O O O O O Nb", "tags": "001010101101101100101000000111100101010101101000101000101111001110101011212122221212212111121121211212122211222212112122112122122122112111121211111111111111111111111111111111111111111", "positions_angstrom": [[5.346, 7.885, 5.484], [6.791, 5.822, 5.884], [6.512, 10.198, 10.229], [0.037, 2.566, 6.7], [6.093, 5.68, 12.331], [3.437, 4.273, 8.119], [6.756, 4.67, 15.602], [1.665, 0.792, 5.731], [3.786, 9.075, 11.234], [7.309, 2.018, 10.29], [1.586, 2.216, 6.494], [7.31, 4.85, 9.997], [0.732, 9.401, 10.52], [2.336, 8.826, 7.23], [7.644, 0.63, 9.525], [1.715, 3.439, 9.87], [7.77, 0.373, 6.332], [4.191, 5.452, 5.86], [7.336, 3.452, 12.374], [1.474, 7.513, 7.706], [5.282, 1.884, 12.115], [8.383, 5.905, 6.154], [7.542, 0.557, 7.928], [5.347, 9.317, 7.68], [9.937, 8.491, 5.944], [5.214, 8.133, 8.795], [2.143, 9.734, 5.869], [0.515, 4.197, 11.976], [5.186, 8.782, 11.996], [3.978, 8.622, 9.688], [10.315, 0.099, 11.086], [5.153, 6.782, 7.879], [8.458, 3.424, 8.019], [1.355, 5.486, 16.353], [2.932, 2.97, 8.934], [3.425, 0.143, 11.346], [5.375, 6.476, 6.282], [7.806, 8.724, 12.026], [8.534, 5.994, 7.779], [9.155, 0.207, 19.897], [9.028, 3.075, 6.521], [7.532, 0.801, 12.726], [9.874, 5.005, 9.763], [8.937, 9.77, 6.033], [0.367, 6.838, 11.484], [9.098, 7.178, 5.407], [3.725, 9.862, 5.428], [1.899, 6.135, 6.927], [9.113, 0.169, 10.005], [8.52, 4.809, 8.889], [6.531, 8.81, 11.075], [2.922, 4.879, 6.688], [5.168, 9.394, 6.051], [10.449, 7.977, 7.398], [8.326, 9.91, 13.039], [0.84, 8.941, 5.165], [6.422, 7.761, 9.843], [0.475, 1.565, 11.219], [9.858, 10.198, 12.598], [1.316, 2.938, 11.354], [6.382, 10.398, 5.618], [2.355, 1.893, 7.88], [1.309, 7.904, 10.745], [4.07, 2.254, 9.825], [6.874, 1.998, 11.868], [8.192, 1.866, 5.824], [3.899, 1.688, 11.343], [2.261, 3.598, 5.896], [1.647, 7.276, 9.289], [8.988, 4.465, 5.669], [10.15, 5.408, 11.316], [7.329, 4.913, 11.636], [4.528, 2.469, 25.608], [1.981, 7.632, 22.276], [3.239, 4.222, 25.978], [2.491, 1.968, 18.238], [1.863, 4.221, 24.508], [0.74, 9.472, 24.212], [8.52, 5.964, 24.018], [8.515, 9.466, 24.017], [4.73, 9.553, 20.208], [4.525, 9.469, 25.609], [7.484, 6.28, 20.202], [5.994, 5.97, 24.21], [5.679, 7.719, 26.029], [10.401, 8.643, 18.738], [3.267, 9.47, 24.026], [6.948, 8.663, 15.925], [9.364, 5.527, 15.2], [3.5, 2.364, 21.946], [2.682, 1.77, 20.216], [8.485, 7.718, 25.97], [3.086, 10.451, 17.68], [2.464, 6.26, 20.061], [1.862, 7.722, 24.51], [9.68, 7.941, 21.423], [3.234, 0.72, 25.98], [3.272, 9.473, 21.828], [10.615, 2.562, 20.425], [4.53, 5.969, 25.606], [8.237, 3.321, 19.6], [7.114, 4.221, 24.503], [7.307, 0.612, 22.357], [10.925, 7.722, 26.033], [5.681, 4.22, 26.031], [3.237, 7.722, 25.981], [10.222, 5.446, 20.92], [1.916, 2.706, 16.491], [9.773, 9.469, 25.601], [3.27, 5.973, 24.025], [0.743, 2.472, 24.212], [5.989, 9.472, 24.213], [4.485, 2.104, 17.658], [9.775, 2.471, 25.602], [5.968, 7.656, 20.743], [8.376, 8.98, 18.69], [5.676, 0.721, 26.033], [5.994, 0.632, 20.921], [8.483, 0.722, 25.966], [10.924, 0.72, 26.03], [3.344, 6.051, 21.88], [7.238, 7.686, 22.388], [8.486, 4.223, 25.979], [10.209, 0.341, 22.156], [7.106, 0.721, 24.501], [8.517, 2.478, 24.018], [8.688, 9.668, 21.944], [0.746, 5.972, 24.217], [10.928, 4.219, 26.032], [2.074, 0.802, 22.331], [1.86, 0.721, 24.508], [9.775, 5.968, 25.604], [1.669, 3.964, 18.749], [7.267, 9.257, 20.453], [7.109, 7.721, 24.5], [4.503, 7.83, 22.092], [6.536, 4.278, 20.364], [7.388, 4.501, 22.216], [10.857, 6.216, 18.553], [3.268, 2.467, 24.026], [8.601, 6.105, 21.911], [5.991, 2.472, 24.212], [10.199, 4.278, 19.298], [2.636, 4.188, 22.269], [0.862, 0.75, 18.564], [5.341, 2.682, 20.978], [7.187, 2.615, 16.951], [5.054, 5.698, 20.856], [5.378, 5.604, 14.187], [0.704, 0.862, 20.658], [4.532, 0.577, 22.264], [5.93, 7.269, 15.044], [2.474, 7.681, 17.847], [8.482, 3.94, 16.016], [8.736, 5.581, 12.072], [3.417, 5.74, 14.066], [2.743, 2.576, 12.068], [10.02, 6.565, 16.622], [9.823, 2.588, 17.202], [1.299, 9.44, 17.402], [0.786, 0.226, 15.776], [0.82, 7.552, 20.293], [3.754, 4.928, 17.122], [1.278, 2.993, 14.202], [2.585, 8.129, 11.732], [6.324, 8.615, 18.097], [6.489, 0.962, 18.984], [4.546, 3.669, 15.132], [5.894, 4.499, 18.43], [9.178, 2.672, 14.819], [8.444, 1.581, 18.417], [5.102, 10.309, 17.888], [9.054, 4.894, 17.602], [2.367, 5.808, 18.03], [2.584, 4.309, 15.108], [5.465, 3.565, 16.915], [10.958, 8.045, 16.106], [8.351, 10.337, 17.329], [8.437, 7.596, 17.058], [5.624, 10.131, 16.067], [1.751, 9.443, 20.434], [8.133, 9.417, 14.537], [10.902, 1.995, 15.515]]}, "run_times": ["melt and quench of 2 cells with the learned potential PET-MAD, 64 runs (183 atoms): 2,606 to 5,944 s each on 4 vCPUs (AMD EPYC, Intel Xeon).", "r²SCAN relaxation, 127 runs (183 atoms): 111 to 763 s each on 16 vCPUs (AMD EPYC, Intel Xeon).", "HSE06 single point, 4 runs (183 atoms): 611 to 882 s each on 16 vCPUs (AMD EPYC, Intel Xeon)."]}